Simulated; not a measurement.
{"material": "amorphous Al₀.₅Zr₀.₅O₁.₂₇N₀.₃₂ on monolayer MoSe₂", "family": "amorphous insulators on monolayer channels", "design": {"channel": "MoSe2", "host": "Zr", "guest": "Al", "share": 0.5, "nitrogen": 0.2}, "what": "one periodic stack of amorphous Al₀.₅Zr₀.₅O₁.₂₇N₀.₃₂ and monolayer MoSe₂, with two interfaces", "formula": "Al26Mo12Zr26H8N18O68Se24", "method": "A stack is periodic, with one perfect trigonal prismatic sheet of 12 formula units between the two faces of a film of the insulator. The film was melted and quenched alone by the learned potential PET-MAD, with every mass set to 25 u, and four hydrogens on each face, which extra anions balance (two H₂O in an oxide). Restraints kept it within 21 Å, the anions apart, and each hydrogen on an anion near its face. That potential, with D3's dispersion, laid the sheet on the film and set the stack's height. Then r²SCAN+rVV10 relaxed its atoms for up to about eight steps at Γ, and r²SCAN at one other k-point lined up the sheet and the film's middle by the potentials at their atoms. The insulator's edges are medians over 6 cells of the glass alone, which PET-MAD quenched and r²SCAN relaxed. They are from PBE0 with 1/ε∞ of exact exchange, in one snapshot of PET-MAD's zero-point and 300 K vibrations. The sheet is cut from the 2H crystal, as r²SCAN+rVV10 relaxes that. Its edges are the free sheet's in HSE06, each moved as spin–orbit coupling moves r²SCAN's. The code is our DFT code, but for the crystal, the spin–orbit shifts and the glass's ε∞, which are VASP's.", "check_against_measurements": {"summary": "This method failed its check, against 20 barriers for holes by photoemission on MoS₂ and WS₂ of one or more layers. A change of insulator was 1.31 eV off (root mean square), where 0.5 was allowed and predicting no change gives 1.28. The values were 1.0 eV off, and the worst, one each of TiO₂ and ZnO, 2.5 eV. Three changes of channel on silica were 0.95 eV off, against 0.57. Six conduction edges by internal photoemission were from 0.4 eV too low to 1.4 eV too high. These figures are from before hydrogen was tethered to the anions in the melt. The channel's gap, which the barrier for electrons subtracts, is unchecked, as are the density, the permittivity and the bonds.", "properties": {}}, "caveats": ["The barriers rest on the dipoles of the film's faces, which the potential and the assumed amount of hydrogen set, and the standard errors leave that out. The potential feels no long-range field, and nothing keeps a film unpolarised. So a stack's barriers are for the film's middle, between faces whose own can differ by 2 eV. An insulator that is grown on a sheet may meet it quite differently, and its screening of the sheet's gap isn't included.", "A stack has a gap if r²SCAN gives it over 0.3 eV at its one k-point. The others are averaged in, and the mean is unsound if they are the majority.", "By our own rule, a cell is partly crystallised if its cations' strongest Bragg peak is over half a perfect crystal's. Glassy ones have 0.15 to 0.4 of it, and some lie between.", "The hybrid's gaps of these glasses can miss those of real films by about 2 eV either way. Silica's is 9.9 eV against a measured 8.9 (Afanas'ev and Stesmans, 2000).", "The quick quench leaves defects in some films, such as molecules of water, or silicon with under four anions."], "this_stack": {"electron_barrier_ev": 1.125, "hole_barrier_ev": 2.001, "r2scan_gap_at_one_k_point_ev": 1.542}, "mean_of_all_stacks": {"electron_barrier_ev": 1.454, "hole_barrier_ev": 1.669, "percent_with_a_gap": 100.0}, "partly_crystallised": false, "strongest_bragg_peak_of_the_cations": 0.191, "closest_pair_across_without_hydrogen": {"atoms": "Se–O", "angstrom": 2.97}, "hydrogens_on_no_anion": 0, "oxygens_with_two_or_more_hydrogens": 0, "quench_ps": 14.7, "structure_from_learned_potential": {"lattice_angstrom": [[11.46, 0.0, 0.0], [-5.73, 9.924, 0.0], [0.0, 0.0, 25.019]], "sites_fractional": [["Mo", 0.1905, 0.6863, 0.0728], ["Se", 0.8603, 0.3569, 0.0082], ["Se", 0.8577, 0.3526, 0.1392], ["Mo", 0.3577, 0.0194, 0.072], ["Se", 0.0238, 0.6861, 0.0068], ["Se", 0.0249, 0.6878, 0.1391], ["Mo", 0.1906, 0.186, 0.0713], ["Se", 0.8578, 0.8533, 0.0062], ["Se", 0.8568, 0.8526, 0.1384], ["Mo", 0.3572, 0.5204, 0.0709], ["Se", 0.0231, 0.1869, 0.0059], ["Se", 0.0246, 0.1854, 0.1378], ["Mo", 0.525, 0.8533, 0.0723], ["Se", 0.1896, 0.5205, 0.0057], ["Se", 0.1925, 0.5204, 0.1388], ["Mo", 0.5247, 0.3532, 0.0714], ["Se", 0.1908, 0.019, 0.0055], ["Se", 0.1917, 0.021, 0.1379], ["Mo", 0.6915, 0.6861, 0.0719], ["Se", 0.3576, 0.3531, 0.0049], ["Se", 0.3568, 0.3537, 0.1366], ["Mo", 0.8567, 0.0189, 0.0723], ["Se", 0.5255, 0.6878, 0.0056], ["Se", 0.524, 0.6848, 0.1368], ["Mo", 0.6925, 0.1859, 0.0719], ["Se", 0.3571, 0.8523, 0.0063], ["Se", 0.3578, 0.8532, 0.1389], ["Mo", 0.8579, 0.5212, 0.0735], ["Se", 0.5255, 0.1859, 0.0055], ["Se", 0.526, 0.186, 0.1366], ["Mo", 0.0241, 0.8531, 0.0723], ["Se", 0.6924, 0.5198, 0.0059], ["Se", 0.6887, 0.5186, 0.1385], ["Mo", 0.0253, 0.3541, 0.073], ["Se", 0.6909, 0.019, 0.0059], ["Se", 0.6911, 0.0197, 0.1387], ["O", 0.0514, 0.3961, 0.4474], ["Al", 0.6713, 0.4703, 0.5977], ["N", 0.4929, 0.7585, 0.2672], ["O", 0.9012, 0.6487, 0.4115], ["Zr", 0.316, 0.261, 0.482], ["Zr", 0.5583, 0.1259, 0.7391], ["O", 0.2072, 0.6741, 0.8416], ["O", 0.5518, 0.9568, 0.5065], ["O", 0.7278, 0.197, 0.6979], ["O", 0.8335, 0.52, 0.8343], ["Al", 0.823, 0.4062, 0.7855], ["Zr", 0.4142, 0.7574, 0.7203], ["O", 0.0174, 0.7545, 0.5152], ["O", 0.4818, 0.8654, 0.8802], ["O", 0.3973, 0.6839, 0.5689], ["Zr", 0.402, 0.8771, 0.5672], ["Al", 0.0487, 0.0372, 0.498], ["Zr", 0.6242, 0.8353, 0.3363], ["O", 0.5591, 0.063, 0.5963], ["Al", 0.7638, 0.1696, 0.8451], ["Al", 0.2347, 0.3014, 0.5951], ["Zr", 0.8733, 0.363, 0.6552], ["O", 0.5994, 0.9573, 0.7372], ["O", 0.3886, 0.2048, 0.413], ["O", 0.5824, 0.2979, 0.5817], ["O", 0.8138, 0.1161, 0.5048], ["Zr", 0.4768, 0.5797, 0.5279], ["O", 0.2385, 0.5853, 0.7163], ["O", 0.5449, 0.5995, 0.3671], ["Zr", 0.9944, 0.3023, 0.5206], ["O", 0.9124, 0.3606, 0.3547], ["Al", 0.5817, 0.0792, 0.3308], ["O", 0.0634, 0.1009, 0.8569], ["O", 0.6173, 0.8755, 0.4205], ["O", 0.5668, 0.2211, 0.4827], ["Al", 0.1072, 0.2927, 0.4133], ["O", 0.5559, 0.533, 0.6056], ["O", 0.4649, 0.7468, 0.7994], ["Zr", 0.0787, 0.4134, 0.7573], ["Zr", 0.9109, 0.4625, 0.4206], ["Al", 0.6539, 0.4033, 0.4893], ["Al", 0.2474, 0.0488, 0.395], ["O", 0.6494, 0.3339, 0.7605], ["O", 0.7579, 0.2172, 0.9092], ["O", 0.8261, 0.3617, 0.4889], ["Zr", 0.1855, 0.8172, 0.8083], ["O", 0.289, 0.3679, 0.4212], ["O", 0.1765, 0.4292, 0.3543], ["N", 0.765, 0.0164, 0.8252], ["Zr", 0.7244, 0.6599, 0.4041], ["O", 0.9377, 0.4967, 0.7328], ["O", 0.5657, 0.229, 0.331], ["N", 0.0108, 0.7758, 0.7673], ["O", 0.2234, 0.9675, 0.8536], ["Al", 0.5539, 0.2353, 0.4062], ["O", 0.4487, 0.3915, 0.7085], ["Zr", 0.9341, 0.6606, 0.6842], ["O", 0.2123, 0.0931, 0.7604], ["O", 0.7525, 0.6153, 0.7262], ["O", 0.6877, 0.4155, 0.4171], ["O", 0.5377, 0.6906, 0.6835], ["O", 0.2674, 0.1005, 0.3237], ["O", 0.3461, 0.2667, 0.8541], ["O", 0.5838, 0.5293, 0.8036], ["Zr", 0.0863, 0.8002, 0.4412], ["Al", 0.052, 0.9453, 0.7347], ["O", 0.8417, 0.2822, 0.5841], ["Al", 0.4616, 0.1456, 0.6103], ["Al", 0.4206, 0.148, 0.2896], ["O", 0.9327, 0.9827, 0.7628], ["Zr", 0.717, 0.9138, 0.4872], ["O", 0.547, 0.0709, 0.4014], ["N", 0.4003, 0.7574, 0.3646], ["O", 0.1039, 0.6288, 0.4358], ["N", 0.336, 0.7869, 0.6463], ["N", 0.8928, 0.9071, 0.4653], ["N", 0.0939, 0.2077, 0.4824], ["O", 0.2878, 0.7962, 0.4978], ["Al", 0.012, 0.1607, 0.6505], ["N", 0.4201, 0.1339, 0.6848], ["Al", 0.1634, 0.0303, 0.6018], ["Al", 0.8826, 0.1859, 0.3265], ["Al", 0.0678, 0.4416, 0.3067], ["Zr", 0.7286, 0.8136, 0.6415], ["N", 0.9812, 0.2859, 0.2703], ["N", 0.1773, 0.1654, 0.6547], ["O", 0.1541, 0.611, 0.2864], ["Al", 0.5816, 0.9263, 0.8156], ["Al", 0.4574, 0.5177, 0.6623], ["Zr", 0.359, 0.5541, 0.3871], ["O", 0.2942, 0.4526, 0.6387], ["N", 0.713, 0.0407, 0.3212], ["Zr", 0.8572, 0.7556, 0.5356], ["N", 0.8902, 0.293, 0.7993], ["O", 0.5869, 0.0933, 0.8171], ["Zr", 0.3909, 0.4468, 0.8327], ["O", 0.1294, 0.5164, 0.5456], ["Al", 0.2214, 0.111, 0.8336], ["Zr", 0.6767, 0.1719, 0.5315], ["O", 0.2783, 0.1877, 0.5625], ["Zr", 0.4317, 0.8811, 0.4315], ["O", 0.4182, 0.2333, 0.2343], ["O", 0.6971, 0.8241, 0.5642], ["N", 0.0784, 0.879, 0.6696], ["O", 0.2261, 0.3919, 0.7896], ["N", 0.8466, 0.0025, 0.6648], ["O", 0.3731, 0.5615, 0.8856], ["O", 0.6604, 0.6898, 0.4795], ["Al", 0.309, 0.2046, 0.704], ["O", 0.772, 0.4699, 0.6506], ["O", 0.0135, 0.9653, 0.5634], ["O", 0.8337, 0.7211, 0.6208], ["O", 0.1907, 0.034, 0.4688], ["O", 0.3086, 0.412, 0.5376], ["N", 0.993, 0.2783, 0.6975], ["Zr", 0.823, 0.0924, 0.7362], ["Al", 0.205, 0.6124, 0.4871], ["N", 0.792, 0.8205, 0.357], ["O", 0.5097, 0.4261, 0.4915], ["Zr", 0.2194, 0.5831, 0.6219], ["N", 0.3014, 0.9823, 0.5935], ["Zr", 0.8172, 0.6692, 0.8091], ["Al", 0.8946, 0.973, 0.8331], ["O", 0.0708, 0.9366, 0.382], ["O", 0.4286, 0.9936, 0.2894], ["O", 0.3609, 0.6206, 0.4643], ["Al", 0.9341, 0.9637, 0.3905], ["O", 0.339, 0.8911, 0.7509], ["O", 0.0611, 0.2568, 0.5903], ["Zr", 0.2708, 0.9163, 0.673], ["O", 0.0373, 0.5682, 0.6412], ["O", 0.7515, 0.5403, 0.5358], ["Zr", 0.3357, 0.7748, 0.2914], ["Al", 0.3635, 0.6954, 0.8598], ["O", 0.2758, 0.9088, 0.4026], ["Al", 0.6061, 0.4579, 0.7447], ["O", 0.977, 0.1402, 0.3761], ["N", 0.849, 0.8121, 0.8626], ["H", 0.1835, 0.0523, 0.3047], ["H", 0.4974, 0.3173, 0.2262], ["H", 0.0124, 0.2547, 0.2385], ["H", 0.5252, 0.7511, 0.2302], ["H", 0.4821, 0.9215, 0.9088], ["H", 0.7738, 0.3072, 0.9135], ["H", 0.0761, 0.189, 0.8646], ["H", 0.8462, 0.8052, 0.9032]]}, "structure_after_r2scan": {"lattice_angstrom": [[11.46, 0.0, 0.0], [-5.73, 9.924, 0.0], [0.0, 0.0, 25.019]], "sites_fractional": [["Mo", 0.2545, 0.7373, 0.0709], ["Se", 0.9226, 0.4053, 0.0043], ["Se", 0.9224, 0.4047, 0.137], ["Mo", 0.4219, 0.0725, 0.0711], ["Se", 0.0889, 0.7375, 0.0037], ["Se", 0.0883, 0.7382, 0.1371], ["Mo", 0.2555, 0.2374, 0.07], ["Se", 0.9227, 0.905, 0.0037], ["Se", 0.922, 0.9039, 0.1365], ["Mo", 0.4216, 0.5715, 0.0695], ["Se", 0.0883, 0.2377, 0.0037], ["Se", 0.089, 0.2377, 0.1363], ["Mo", 0.5896, 0.9045, 0.0709], ["Se", 0.2546, 0.5723, 0.0038], ["Se", 0.2555, 0.5708, 0.137], ["Mo", 0.5887, 0.4043, 0.0702], ["Se", 0.2563, 0.0714, 0.0035], ["Se", 0.254, 0.0708, 0.1368], ["Mo", 0.7556, 0.7374, 0.0697], ["Se", 0.4222, 0.4045, 0.0034], ["Se", 0.4215, 0.4054, 0.136], ["Mo", 0.9215, 0.0706, 0.0704], ["Se", 0.5888, 0.7386, 0.0033], ["Se", 0.5894, 0.7366, 0.1359], ["Mo", 0.756, 0.2374, 0.0702], ["Se", 0.4221, 0.9056, 0.0055], ["Se", 0.4218, 0.9045, 0.1374], ["Mo", 0.9223, 0.5714, 0.0705], ["Se", 0.5883, 0.2375, 0.0042], ["Se", 0.5909, 0.2385, 0.1366], ["Mo", 0.0893, 0.9047, 0.07], ["Se", 0.7555, 0.5704, 0.0035], ["Se", 0.7552, 0.5711, 0.1366], ["Mo", 0.089, 0.4052, 0.0703], ["Se", 0.7549, 0.0698, 0.0043], ["Se", 0.756, 0.0713, 0.1374], ["O", 0.0705, 0.4105, 0.4498], ["Al", 0.6509, 0.4544, 0.6001], ["N", 0.483, 0.7528, 0.266], ["O", 0.8823, 0.642, 0.4081], ["Zr", 0.292, 0.246, 0.4808], ["Zr", 0.5428, 0.1149, 0.7409], ["O", 0.1817, 0.6412, 0.8373], ["O", 0.5376, 0.9424, 0.5064], ["O", 0.7093, 0.1814, 0.6979], ["O", 0.8181, 0.5064, 0.8357], ["Al", 0.807, 0.3923, 0.7869], ["Zr", 0.3934, 0.7411, 0.7209], ["O", 0.9942, 0.7387, 0.5131], ["O", 0.4474, 0.8461, 0.8781], ["O", 0.3843, 0.6723, 0.5702], ["Zr", 0.384, 0.863, 0.5667], ["Al", 0.026, 0.0209, 0.496], ["Zr", 0.6174, 0.8349, 0.3343], ["O", 0.5434, 0.0481, 0.5965], ["Al", 0.7456, 0.1565, 0.8469], ["Al", 0.2149, 0.2875, 0.5943], ["Zr", 0.8555, 0.3482, 0.6567], ["O", 0.5781, 0.9434, 0.7387], ["O", 0.3781, 0.1892, 0.4172], ["O", 0.5532, 0.2834, 0.5863], ["O", 0.8027, 0.0964, 0.5092], ["Zr", 0.4549, 0.566, 0.5277], ["O", 0.2197, 0.5685, 0.7153], ["O", 0.5419, 0.5969, 0.3696], ["Zr", 0.9844, 0.2922, 0.5187], ["O", 0.9083, 0.3574, 0.3562], ["Al", 0.5699, 0.0723, 0.3332], ["O", 0.0409, 0.0788, 0.8586], ["O", 0.6035, 0.8552, 0.421], ["O", 0.5607, 0.2131, 0.4866], ["Al", 0.1012, 0.2924, 0.4103], ["O", 0.539, 0.5225, 0.6055], ["O", 0.4479, 0.7308, 0.7992], ["Zr", 0.0622, 0.399, 0.7589], ["Zr", 0.8964, 0.4535, 0.421], ["Al", 0.6271, 0.3922, 0.4907], ["Al", 0.2372, 0.0385, 0.3945], ["O", 0.6345, 0.3217, 0.761], ["O", 0.7509, 0.2221, 0.9087], ["O", 0.8304, 0.332, 0.4851], ["Zr", 0.158, 0.7902, 0.8093], ["O", 0.2801, 0.3589, 0.4189], ["O", 0.1701, 0.4249, 0.3521], ["N", 0.7428, 0.0005, 0.8273], ["Zr", 0.7246, 0.6788, 0.4053], ["O", 0.9215, 0.4823, 0.7343], ["O", 0.5561, 0.2219, 0.3348], ["N", 0.987, 0.7558, 0.7681], ["O", 0.1992, 0.9445, 0.8527], ["Al", 0.5443, 0.2218, 0.4098], ["O", 0.4313, 0.3762, 0.7075], ["Zr", 0.9147, 0.6446, 0.6859], ["O", 0.1887, 0.0779, 0.7609], ["O", 0.7322, 0.6018, 0.7268], ["O", 0.6802, 0.3994, 0.422], ["O", 0.5179, 0.6754, 0.6843], ["O", 0.2649, 0.1028, 0.3244], ["O", 0.3234, 0.2446, 0.8557], ["O", 0.5636, 0.5081, 0.804], ["Zr", 0.0655, 0.7933, 0.4394], ["Al", 0.0288, 0.9264, 0.7367], ["O", 0.8242, 0.2728, 0.5851], ["Al", 0.4474, 0.1283, 0.6139], ["Al", 0.4166, 0.1456, 0.2901], ["O", 0.9101, 0.9627, 0.7662], ["Zr", 0.7009, 0.8992, 0.4892], ["O", 0.5341, 0.0567, 0.4039], ["N", 0.3881, 0.748, 0.3639], ["O", 0.0837, 0.6233, 0.4354], ["N", 0.3176, 0.773, 0.6462], ["N", 0.8733, 0.8893, 0.4595], ["N", 0.0732, 0.1923, 0.4773], ["O", 0.2733, 0.7777, 0.4982], ["Al", 0.9947, 0.1472, 0.651], ["N", 0.4002, 0.1149, 0.688], ["Al", 0.1438, 0.0169, 0.5999], ["Al", 0.8728, 0.184, 0.3248], ["Al", 0.0603, 0.4385, 0.3055], ["Zr", 0.711, 0.7994, 0.6439], ["N", 0.9685, 0.2845, 0.2685], ["N", 0.1614, 0.1521, 0.6534], ["O", 0.1447, 0.6075, 0.2853], ["Al", 0.5591, 0.9116, 0.8166], ["Al", 0.4383, 0.504, 0.6619], ["Zr", 0.3536, 0.5477, 0.3859], ["O", 0.2755, 0.438, 0.6378], ["N", 0.7031, 0.0385, 0.3223], ["Zr", 0.8359, 0.7364, 0.5384], ["N", 0.8698, 0.2746, 0.7986], ["O", 0.5685, 0.0802, 0.8191], ["Zr", 0.3717, 0.4258, 0.8342], ["O", 0.1137, 0.5076, 0.5464], ["Al", 0.1983, 0.0901, 0.8342], ["Zr", 0.6675, 0.1569, 0.5326], ["O", 0.2449, 0.1687, 0.5584], ["Zr", 0.4146, 0.8639, 0.4324], ["O", 0.4261, 0.2308, 0.2329], ["O", 0.6895, 0.8188, 0.5673], ["N", 0.0557, 0.8618, 0.6713], ["O", 0.2135, 0.379, 0.7883], ["N", 0.8315, 0.9894, 0.6678], ["O", 0.3564, 0.5444, 0.8856], ["O", 0.6491, 0.6762, 0.4857], ["Al", 0.2887, 0.1882, 0.7045], ["O", 0.7519, 0.4538, 0.6529], ["O", 0.9917, 0.9477, 0.5615], ["O", 0.8136, 0.7038, 0.6217], ["O", 0.1688, 0.0172, 0.4676], ["O", 0.2839, 0.3976, 0.5362], ["N", 0.9763, 0.2646, 0.6983], ["Zr", 0.805, 0.0784, 0.7385], ["Al", 0.1815, 0.5884, 0.4833], ["N", 0.7872, 0.8265, 0.3516], ["O", 0.486, 0.4119, 0.4924], ["Zr", 0.1996, 0.5684, 0.6217], ["N", 0.2845, 0.9718, 0.5945], ["Zr", 0.7923, 0.6498, 0.8109], ["Al", 0.87, 0.954, 0.8361], ["O", 0.0616, 0.9349, 0.3785], ["O", 0.4193, 0.9885, 0.2911], ["O", 0.3504, 0.6129, 0.4632], ["Al", 0.928, 0.9672, 0.3863], ["O", 0.308, 0.8645, 0.7512], ["O", 0.0406, 0.2417, 0.59], ["Zr", 0.2478, 0.8995, 0.6729], ["O", 0.0189, 0.5569, 0.6427], ["O", 0.7345, 0.5172, 0.5378], ["Zr", 0.3251, 0.7692, 0.2912], ["Al", 0.341, 0.6732, 0.8577], ["O", 0.2605, 0.8958, 0.4033], ["Al", 0.5879, 0.4423, 0.7438], ["O", 0.9708, 0.1415, 0.3727], ["N", 0.8207, 0.7909, 0.8647], ["H", 0.1807, 0.0595, 0.3053], ["H", 0.4962, 0.3231, 0.2299], ["H", 0.9968, 0.2544, 0.2356], ["H", 0.5102, 0.7332, 0.2299], ["H", 0.4449, 0.8969, 0.9084], ["H", 0.7954, 0.3186, 0.9109], ["H", 0.0552, 0.1388, 0.8881], ["H", 0.828, 0.7846, 0.905]]}, "definitions": "The barrier for holes is the channel's valence edge less the insulator's, and that for electrons is the insulator's conduction edge less the channel's. By our own rule, the glass's valence edge passes over one filled level for every 20 anions, which in oxides usually puts it 0.2 to 0.7 eV under the highest, and with nitrogen can put it further. Its conduction edge passes over up to as many empty levels that are spread over fewer than ten atoms.", "run_times": ["r²SCAN and HSE06 on the channel in our DFT code, 2 runs (3 to 12 atoms): 10 to 58 s each on 16 vCPUs (AMD EPYC).", "melt, quench and vibrations of the glass with PET-MAD, 6 runs (114 atoms): 2,313 to 2,635 s each on 4 vCPUs (AMD EPYC).", "r²SCAN relaxation of the glass in our DFT code, 6 runs (114 atoms): 119 to 658 s each on 16 vCPUs (AMD EPYC).", "levels of the glass in our DFT code, once with HSE06 and twice with dielectric-dependent PBE0, 6 runs (114 atoms): 182 to 425 s each on 16 vCPUs (AMD EPYC, Intel Xeon).", "melt and quench of the film with PET-MAD, 16 runs (146 atoms): 2,467 to 2,744 s each on 4 vCPUs (AMD EPYC).", "relaxation of the sheet on the film with PET-MAD and D3, 16 runs (182 atoms): 464 to 958 s each on 4 vCPUs (AMD EPYC).", "r²SCAN+rVV10 relaxation of the stack in our DFT code, 16 runs (182 atoms): 94 to 191 s each on 16 vCPUs (AMD EPYC, Intel Xeon)."]}